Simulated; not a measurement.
{"formula": "Mn4Fe2P3", "space_group": "Amm2", "property": "magnetocrystalline anisotropy and orbital moments", "method": {"name": "r²SCAN with spin–orbit coupling, in the projected form, by second variation, summed by tetrahedra, without the spins' canting", "program": "dft", "known_error": "On 20 ferromagnetic metals in our tests, given their measured structures and orders, it had the measured easy direction for 16 and the anisotropy constant within a factor of two for 10, but another order can reverse its sign. r²SCAN has no unique form for spins that can tilt. On 60 random magnets with small cells, in the DFT code but with smearing, older PAW data and coarser k-meshes, the spin–orbit part in its multicollinear form, which we trust less, differed from the projected form's by a median of 21%, and had the other sign for 6."}, "notes": ["The anisotropy field is 2K/M, the magnetic hardness is √(K/μ₀M²), and the bound on the energy product is for a coercivity as large as that field.", "The anisotropy is for 0 K, and includes the dipolar energy. We haven't tested the orbital moments against measurements.", "The remaining notes are on the crystal's structure and ground state.", "r²SCAN puts the magnetic metals Cr, Fe and Co too low in energy beside many of their compounds, so one that has been made can seem unstable, most of all where that element is among its competing phases.", "r²SCAN can give a metal moments that are too large, or that the real one lacks, and can choose the wrong order.", "r²SCAN's large moments on Mn made several metals' volumes over 5% too large in our tests."], "structure": {"cell": {"a": 3.348, "b": 10.695, "c": 6.164}, "sites": [["Mn", "2a", 0, 0, 0], ["Mn", "2b", 0.5, 0, 0.3474], ["Mn", "4d", 0, 0.1313, 0.6113], ["Fe", "4e", 0.5, 0.2184, 0.9159], ["P", "2b", 0.5, 0, 0.7485], ["P", "4d", 0, 0.1629, 0.2306]], "relaxed_in": "r²SCAN", "starting_structure": "a calculated one from the Alexandria database"}, "values": {"anisotropy_constant_MJ_per_m3": 0.26, "anisotropy_energy_meV_per_magnetic_atom": 0.03, "easy_axis": "a", "hard_axis": "b", "direction_is_clear_of_the_k_point_error": true, "anisotropy_field_T": 0.54, "magnetic_hardness_parameter": 0.47, "bound_on_the_energy_product_kJ_per_m3": 292, "spin_magnetisation_T": 1.22, "orbital_moments_μB": {"spins along a": {"Mn1": 0.009, "Mn2": 0.02, "Mn3": 0.02, "Fe": 0.056}, "spins along c": {"Mn1": 0.015, "Mn2": 0.019, "Mn3": 0.022, "Fe": 0.056}}}, "ground_state": {"method": "r²SCAN", "program": "dft", "energy_above_hull_meV_per_atom": 89, "magnetic_order": "ferrimagnetic"}, "notes_on_the_results": {"notes": ["In the calculated order, spins are parallel out to 2.68 Å, and opposed in all of the Mn1–Mn2 pairs at 2.72 Å and in none of the Mn2–Mn3 pairs at 2.72 Å. An element's sites are numbered as they come in the structure. The real crystal's pattern can be another.", "Spin–orbit coupling is added to the collinear state by second variation. In r²SCAN the spin moments within atomic spheres are Mn1 −2.42, Mn2 3.35, Mn3 2.68, Fe 2.67, P2 −0.03 μB. The magnetic atoms are taken to be those of Mn1, Mn2, Mn3 and Fe.", "The easiest direction is a. Spins along c cost 0.0302 meV per magnetic atom more, and along b, the hardest, 0.1240. The barrier between the first two is K = 0.263 MJ/m³, to within about 0.043 from the k-points and how they are summed.", "In meV per magnetic atom, the energy along c less that along a is made of +0.0021 from spin–orbit coupling in second variation with smearing, +0.0002 from removing the smearing and +0.0279 from the dipolar fields between the atoms (without a sample's shape). Half the change in each element's spin–orbit energy is Mn +0.0061, Fe −0.0030, P −0.0010. That splits what two elements cause together equally between them, and would add up to the first part if second order were exact.", "Orbital moments are means over a site's atoms, projected on orthogonalised (Löwdin) atomic orbitals, in second variation, and positive where parallel to the atom's spin.", "The dipolar part is summed over the spin density of the run without spin–orbit coupling. It leaves out each atom's field on itself, taking an atom to be all the points that lie nearest to it. With touching spheres as the atoms, it would be +0.0278 meV per magnetic atom, in place of +0.0279.", "In its projected form, r²SCAN sees the spin density only along the direction that is being tested, so a tilt of the spins away from that direction has no exchange field. Symmetry lets the spins cant when they lie along some of these directions. The projected form leaves out the energy of that canting, which can exceed the whole anisotropy, and reverse its sign.", "The finest k-mesh has 3,168 points. The directions' energies are summed on it by tetrahedra, which have no smearing but converge more slowly with the k-mesh. The density, the spin and orbital moments and the elements' shares have a Gaussian smearing of 0.1 eV. The PAW data and the cutoff, of 561 eV, are the defaults of the DFT code."]}, "run_times": {"this_property": ["r²SCAN single point (9 atoms, 396 k-points, spin-polarised): 1.9 min on 4 vCPUs (Intel Xeon).", "NumPy and SciPy, dipolar sum over the spin density: 10 s on 4 vCPUs (Intel Xeon).", "r²SCAN single point with force-theorem magnetic anisotropy, continued from the converged state (9 atoms, 396 k-points, 3,168-point k-mesh for the non-self-consistent bands, spin-polarised): 17 min on 4 vCPUs (Intel Xeon).", "Together these used 75 vCPU-minutes."]}}